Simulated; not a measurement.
{"formula": "CsLaCl4", "space_group": "Pnma", "property": "orbital make-up of the electronic states", "method": {"name": "r²SCAN+rVV10, with Löwdin's projections of the states", "program": "our DFT code", "known_error": "In our tests on 61 crystals, our DFT code and VASP agreed within 0.05 eV on a centre and 1 point on a share nine times in ten, but another choice of orbitals often changes a share by 10 to 60% of itself, and typically moves a centre by 0.1 eV, or by 0.3 for an early metal's d and 0.7 for a metal's p."}, "notes": ["Our DFT code projects the states on free atoms' orbitals, made orthogonal by Löwdin's method, and our own script averages over energy, so counts and shares are approximate.", "A shell's centre is the mean energy of the middle 80% of its filled states, over all its element's atoms, and its marks are the means around their 10% and 90% points. Its count includes its share of the bonds, so a formally empty shell has one too.", "Energies are from the valence-band top, and states are counted down to −12 eV, or −17 for Cs 5p, La 5d and Cl 3p. A shell may have gaps between its marks, so its centre is a mean and needn't be a level. Weight in a distant band can pull a mark far out, and the centre too.", "The shares of the highest filled and the lowest empty state are means over any states that are degenerate with them. Those within 0.3 eV can differ, since a flatter band nearby can outweigh that state.", "The rest of the states lies in shells that aren't named, such as most elements' outer s, or in no orbital, as between the atoms. Most metals' empty p shells aren't projected on, so their neighbours' counts and shares take in part of that weight.", "The empty d shell of Cs isn't projected on, so the other atoms' shares take in part of that weight.", "The d shell of La is wide enough to take in part of the neighbours' states, so its weight in the filled states can be too high.", "The f shell of La is empty in the free atom, so its count is mixed in from other states, and its weight in the filled states depends much on the projection.", "r²SCAN puts the empty f levels of La too low, so their share of the lowest empty states can be too high.", "These states are calculated without spin–orbit coupling, which would split Cs 5p.", "The remaining notes are on the crystal's structure and ground state.", "The gap of a halide in r²SCAN+rVV10 is typically 25 to 35% too narrow, by our tests."], "structure": {"cell": {"a": 7.899, "b": 4.424, "c": 19.927}, "sites": [["Cs", "4c", 0.228, 0.25, 0.2015], ["La", "4c", 0.2493, 0.25, 0.944], ["Cl", "4c", 0.0049, 0.25, 0.059], ["Cl", "4c", 0.0959, 0.25, 0.8132], ["Cl", "4c", 0.107, 0.25, 0.3701], ["Cl", "4c", 0.141, 0.25, 0.5397]], "relaxed_in": "r²SCAN+rVV10", "starting_structure": "a calculated one from the Alexandria database"}, "values": {"filled_shells": {"Cs 5p": {"electrons_per_atom": 6.0, "centre_eV": -5.95, "lower_mark_eV": -6.2, "upper_mark_eV": -5.3}, "La 5d": {"electrons_per_atom": 1.5, "centre_eV": null, "lower_mark_eV": null, "upper_mark_eV": -1.1}, "La 4f": {"electrons_per_atom": 0.2, "centre_eV": -1.26, "lower_mark_eV": -2.3, "upper_mark_eV": -0.4}, "Cl 3p": {"electrons_per_atom": 5.5, "centre_eV": -1.37, "lower_mark_eV": -2.7, "upper_mark_eV": -0.3}}, "shares_within_0.3_eV_of_the_valence_band_top_percent": {"Cl 3p": 97, "La 5d": 1, "the rest": 2}, "shares_within_0.3_eV_of_the_conduction_band_bottom_percent": {"La 4f": 96, "La 5d": 2, "Cl 3p": 1, "the rest": 1}, "shares_of_the_highest_filled_state_percent": {"Cl 3p": 98, "the rest": 2}, "shares_of_the_lowest_empty_state_percent": {"La 4f": 97, "La 5d": 1, "the rest": 2}}, "ground_state": {"method": "r²SCAN+rVV10", "program": "our DFT code", "energy_above_hull_meV_per_atom": 7, "magnetic_order": "none"}, "notes_on_the_results": {"notes": ["Part of La 5d lies far down, among the s bands, which pull its lower mark down to −13.5 eV, and can pull its centre too, which comes out at −3.66 eV, so neither is given as a value.", "The highest energy at which Cs 5p holds most of the states is −5.68 eV, and the next band begins 2.60 eV above that."]}, "run_times": {"this_property": ["Our DFT code, r²SCAN+rVV10 single point with density of states (24 atoms, 72 k-points, 273-point k-mesh for the density of states): 2.2 min on 16 vCPUs (Intel Xeon)."]}}